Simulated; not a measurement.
{"formula": "Rb2Al2O(PO4)2", "space_group": "P-1", "property": "orbital make-up of the electronic states", "method": {"name": "r²SCAN, with Löwdin's projections of the states", "program": "our DFT code", "known_error": "In our tests on 61 crystals, our DFT code and VASP agreed within 0.05 eV on a centre and 1 point on a share nine times in ten, but another choice of orbitals often changes a share by 10 to 60% of itself, and typically moves a centre by 0.1 eV, or by 0.3 for an early metal's d and 0.7 for a metal's p."}, "notes": ["Our DFT code projects the states on free atoms' orbitals, made orthogonal by Löwdin's method, and our own script averages over energy, so counts and shares are approximate.", "A shell's centre is the mean energy of the middle 80% of its filled states, over all its element's atoms, and its marks are the means around their 10% and 90% points. Its count includes its share of the bonds, so a formally empty shell has one too.", "What a shell has below the lowest energy that is counted, as in the 2s bands of N, O and F, is left out, so its count can be short.", "Energies are from the valence-band top, and states are counted down to −12 eV, or −17 for Rb 4p. A shell may have gaps between its marks, so its centre is a mean and needn't be a level. Weight in a distant band can pull a mark far out, and the centre too.", "The shares of the highest filled and the lowest empty state are means over any states that are degenerate with them. Those within 0.3 eV can differ, since a flatter band nearby can outweigh that state.", "These states are calculated without spin–orbit coupling, which would split Rb 4p.", "The remaining notes are on the crystal's structure and ground state.", "The gap in r²SCAN is typically 20 to 30% too narrow, by our tests."], "caution": "Some of these results are doubtful; see the notes after them.", "structure": {"cell": {"a": 4.858, "b": 7.076, "c": 7.688, "alpha": 97.11, "beta": 107.3, "gamma": 108.62}, "sites": [["Rb", "2i", 0.2138, 0.8061, 0.6511], ["Al", "2i", 0.1642, 0.2383, 0.9721], ["P", "2i", 0.3832, 0.6564, 0.2369], ["O", "1a", 0, 0, 0], ["O", "2i", 0.0701, 0.6866, 0.2063], ["O", "2i", 0.3027, 0.4208, 0.1882], ["O", "2i", 0.3947, 0.2393, 0.5675], ["O", "2i", 0.5058, 0.7464, 0.087]], "relaxed_in": "r²SCAN", "starting_structure": "a calculated one from the Open Quantum Materials Database"}, "values": {"filled_shells": {"Rb 4p": {"electrons_per_atom": 6.0, "centre_eV": -8.37, "lower_mark_eV": -8.5, "upper_mark_eV": -8.1}, "Al 3p": {"electrons_per_atom": 0.7, "centre_eV": -4.09, "lower_mark_eV": -7.8, "upper_mark_eV": -1.0}, "P 3p": {"electrons_per_atom": 1.1, "centre_eV": -4.99, "lower_mark_eV": -6.7, "upper_mark_eV": -2.0}, "O 2p": {"electrons_per_atom": 5.1, "centre_eV": -2.49, "lower_mark_eV": -6.4, "upper_mark_eV": -0.3}}, "shares_within_0.3_eV_of_the_valence_band_top_percent": {"O 2p": 97, "P 3p": 1, "the rest": 2}, "shares_within_0.3_eV_of_the_conduction_band_bottom_percent": {"O 2p": 2, "Al 3p": 1, "the rest": 97}, "shares_of_the_highest_filled_state_percent": {"O 2p": 98, "the rest": 1}, "shares_of_the_lowest_empty_state_percent": {"the rest": 100}}, "ground_state": {"method": "r²SCAN", "program": "our DFT code", "energy_above_hull_meV_per_atom": 11, "magnetic_order": "none"}, "notes_on_the_results": {"notes": ["The highest energy at which Rb 4p holds most of the states is −8.10 eV, with no empty range between that and the next filled states.", "The rest of the states lies in shells that aren't named, such as most elements' outer s, or in no orbital, as between the atoms. At the conduction-band bottom it is so large that the named shells are a poor description. Most metals' empty p shells aren't projected on, so their neighbours' counts and shares take in part of that weight."]}, "run_times": {"this_property": ["Our DFT code, r²SCAN single point with density of states (15 atoms, 96 k-points, 936-point k-mesh for the density of states): 62 s on 16 vCPUs (Intel Xeon)."]}}